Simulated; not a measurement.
{"formula": "Ti2Nb4Ge3C3", "space_group": "C2/c", "property": "relaxed structure and formation energy", "method": {"name": "r²SCAN", "program": "dft", "known_error": "On alloys and other crystals with few anions or none in our tests, it missed measured formation enthalpies by 0.05 eV per atom and volumes by 1.5% on average. Its competing phases and elements may have used any of our builds. Put on one zero, their energies agreed within 0.13 meV per atom in nine of ten, but about one magnetic run in fifty ended in another state."}, "notes": ["A learned potential took the relaxation's first steps, and DFT finished it. No distortion of lower symmetry was looked for, except any that an order of spins or orbitals brings, so the crystal may be unstable against one.", "The hull is built from a list of measured and predicted phases of these elements, in the same method. Most of those were relaxed by a learned potential and then loosely by DFT, which in a few left the potential's cell as it was.", "In our tests the cohesive energies of 22 transition metals missed by 0.4 eV per atom on average, and a compound carries its elements' errors in proportion.", "The states at the Fermi level are averaged over about 0.1 eV.", "A label such as Nb1 counts that element's sites, in the structure's order.", "The formation energy is relative to ω-Ti (lower in r²SCAN than its usual form), bcc Nb, diamond Ge and graphite.", "Our list of phases has no other structure of this formula, so none was compared."], "values": {"formation_energy_eV_per_atom": -0.692, "energy_above_hull_meV_per_atom": 23, "cohesive_energy_eV_per_atom": 6.49, "band_gap_eV": 0.0, "states_at_fermi_level_per_eV_per_atom": 0.49, "unenhanced_sommerfeld_coefficient_mJ_per_K2_per_mol_of_atoms": 1.14, "density_g_per_cm3": 7.14, "volume_Å3_per_atom": 13.97, "magnetic_order": "none", "dimensions_of_bonding": 3, "is_polar": false, "nearest_neighbours_Å": {"Ti–C": 2.14, "Nb–C": 2.18, "Ti–Ge": 2.69}, "neighbours": {"Ti": "3 C (2 at 2.14 and 1 at 2.17 Å), 3 Ge (1 at 2.69 and 2 at 2.70 Å), 1 Ti at 2.92 Å and 8 Nb at 2.96 to 3.19 Å", "Nb1 and Nb2": "3 C at 2.18 to 2.22 Å, 3 Ge at 2.74 to 2.75 Å, 4 Ti at 2.96 to 3.19 Å and 5 Nb at 3.01 to 3.19 Å", "Ge1 and Ge2": "2 Ti at 2.69 to 2.70 Å, 4 Nb at 2.74 to 2.75 Å and 2 Ge at 3.04 Å", "C1": "2 Ti at 2.17 Å and 4 Nb at 2.19 Å [CTi₂Nb₄ octahedron, angles 86 to 94°]", "C2": "2 Ti at 2.14 Å and 4 Nb (2 at 2.18 and 2 at 2.22 Å) [CTi₂Nb₄ octahedron, angles 85 to 95°]"}, "lowest_mixture_of_other_formulas": [{"formula": "Ti2NbGeC2", "space_group": "P6_3/mmc", "share_of_atoms": 0.5, "formation_energy_eV_per_atom": -0.861, "structure_is_from": "our own calculations"}, {"formula": "Nb5Ge3C", "space_group": "P6_3/mcm", "share_of_atoms": 0.25, "formation_energy_eV_per_atom": -0.606, "structure_is_from": "OQMD"}, {"formula": "Nb2GeC", "space_group": "P6_3/mmc", "share_of_atoms": 0.222, "formation_energy_eV_per_atom": -0.597, "structure_is_from": "the Materials Project"}, {"formula": "Ge", "share_of_atoms": 0.028}], "energy_above_that_mixture_meV_per_atom": 23}, "structure": {"cell": {"a": 9.538, "b": 5.514, "c": 13.143, "beta": 104.01}, "sites": [["Ti", "8f", 0.0531, 0.0829, 0.9105], ["Nb", "8f", 0.1144, 0.4156, 0.0932], ["Nb", "8f", 0.2195, 0.417, 0.4068], ["Ge", "4e", 0, 0.5988, 0.25], ["Ge", "8f", 0.1592, 0.076, 0.2501], ["C", "4c", 0.25, 0.25, 0], ["C", "8f", 0.0816, 0.2449, 0.5]], "relaxed_in": "r²SCAN", "before_relaxation": {"source": "a calculated one from the Open Quantum Materials Database", "space_group": "C2/c", "cell": {"a": 9.532, "b": 5.503, "c": 13.332, "beta": 103.78}, "sites": [["Ti", "8f", 0.0534, 0.0834, 0.9107], ["Nb", "8f", 0.1142, 0.4155, 0.0925], ["Nb", "8f", 0.22, 0.4167, 0.4075], ["Ge", "4e", 0, 0.5934, 0.25], ["Ge", "8f", 0.1588, 0.0758, 0.2499], ["C", "4c", 0.25, 0.25, 0], ["C", "8f", 0.0815, 0.2451, 0.5]]}}, "notes_on_the_results": {"notes": ["Through its 3 C, Ti shares edges with 1 Ti and 2 Nb, and corners with 1 Ti (Ti–C–Ti 180°) and 8 Nb. Through its 3 C, each Nb shares edges with 1 Ti and 2 Nb, and corners with 4 Ti and 5 Nb (Nb–C–Nb 93 to 180°). That count leaves out Ge.", "No lower state came from starting with parallel or opposed spins."]}, "run_times": {"relaxation_and_ground_state": ["The learned potential PET-MAD, first guess at the structure, which DFT may not use (24 atoms): 12 s on 4 vCPUs (AMD EPYC).", "r²SCAN single point, 12 runs: from 9 s (24 atoms, 96 k-points, light settings) to 61 s (48 atoms, 60 k-points, spin-polarised, light settings) on 16 vCPUs, summing to 4.6 min.", "r²SCAN relaxation, 2 runs (24 atoms): 25 s (120 k-points, 5 steps) and 40 s (300 k-points, 4 steps) on 16 vCPUs.", "r²SCAN single point with band energies (24 atoms, 144 k-points, bands at 219 k-points): 43 s on 16 vCPUs (AMD EPYC).", "Together these used 1.7 vCPU-hours."]}}